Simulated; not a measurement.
{"material": "amorphous SiO₂/largely crystalline HfO₂ with an oxide layer of 75% Tm and 25% In", "family": "dipole layers between amorphous silica and largely crystalline hafnia", "design": {"dopant": "Tm", "codopant": "In", "share": 25}, "added_cations_1e14_per_cm2": {"In": 1.81, "Tm": 5.44}, "method": "Learned potentials made this structure. NEP89 quenched the two films, and PET-MAD relaxed them, and then, with every mass set to 25 u, melted the middle of the stack at 5000 K, held it at 3200 K for 4.5 ps, cooled it to 1400 K in 9 ps and then to 100 K, and relaxed it. r²SCAN in our DFT code at 500 eV (PAW, Γ point, dipole correction) then relaxed it for up to 12 steps, towards 0.12 eV/Å. Atoms tagged 0 stayed where the potentials put them, and those tagged 2 moved as one body. The undoped stacks' and crystalline oxides' values were calculated beforehand in our DFT code, with the same PAW files. A threshold shift is the vacuum step of a blank, which is the same stack with a layer of HfO₂, less this stack's. The learned potential is poor for open 4f shells, so it melted Lu in place of Tm, and only the DFT relaxation tells the two apart. There Tm is trivalent, with its 4f electrons held in the core, so their levels are left out of the gap.", "check_against_measurements": "This method missed its check: for six elements, differences between mean shifts were 0.32 V off, where 0.25 was allowed and predicting no change gives 0.44. That supports a large change's direction, and not its size. The other quantities are unchecked. No measured shift was compared for In. No measured shift was compared for Tm.", "limits": "There is no silicon channel, gate metal or fixed charge, and the layer was put at the interface by hand. The potentials have no explicit long-range electrostatics. PET-MAD's energies favour large dipoles more than r²SCAN's do, so it probably exaggerates differences between layers. The slab's free faces can set its gap. The melt's height is fixed by an assumed volume for each oxide, which the added thickness mostly repeats.", "note": "This is one small glass. Its step scatters from glass to glass by 0.6 to 1.2 V, depending on the layer, so only the mean of many is a prediction. A state's shares are as our DFT code divides it among the atoms, and another division would give other shares.", "caution": "Some of these results are doubtful; see the notes after them.", "zero_of_the_shifts": "The blank only adds HfO₂ to HfO₂, which should shift nothing, yet its vacuum step lies 0.26 ± 0.05 V from that of the stack with no layer, for an unknown cause. So the zero of these shifts is unsure by about that much, and those from the blank were mostly more negative than the measured ones. This layer's mean shift is negative from the blank and positive from the stack with no layer, so the calculation doesn't show which way it moves a threshold.", "threshold_shift_of_all_cells_V": {"mean": -0.171, "standard_error": 0.075, "cells": 128, "mean_from_the_stack_with_no_layer": 0.094}, "r2SCAN": {"vacuum_step_hafnia_less_silica_eV": -1.322, "slab_gap_eV": 3.754, "highest_filled_state_shares": {"O": 0.95, "Si": 0.01, "Hf": 0.01, "Tm": 0.02, "In": 0.01}, "lowest_empty_state_shares": {"O": 0.58, "Si": 0.02, "Hf": 0.1, "Tm": 0.06, "In": 0.24}, "threshold_shift_V": -0.622, "largest_force_left_eV_per_angstrom": 0.052, "dopants": {"In": {"effective_coordination_number": 5.25, "oxygen_bond_angstrom": 2.183, "share_of_its_oxygens_on_Si": 0.27, "share_of_its_oxygens_on_Hf": 0.55}, "Tm": {"effective_coordination_number": 4.51, "oxygen_bond_angstrom": 2.17, "share_of_its_oxygens_on_Si": 0.43, "share_of_its_oxygens_on_Hf": 0.57}}, "Si_O_Si_bridges": 42, "oxygens_on_one_Si": 12, "O_O_bonds": 0}, "structure_from_the_learned_potentials": {"cell_angstrom": [10.5, 10.5, 29.0], "elements": "O O O O O Si Si O Si Si Si Si O O O O O O Si O O O Si O Si Si O Si Si O O O O O O Si O O O O Si O O O O Si Si Si O O O Si Si Si O O O O O O O Si O O O Si O O Si Si O O Hf Hf O Hf Hf O Hf O O O O O Hf O O O O Hf O O Hf Hf Hf Hf Hf O Hf O O Hf Hf O O O O O O O O Hf O O Hf O Hf O O O O O Hf O O Hf O O O O O Hf O O O O Hf O Hf O O O Hf O Tm Tm O Tm O O O In O O Tm O In O O Tm O Tm O O", "tags": "11100010101011010011110001001100010111001110101101010011110111000111000021212112221112111112212111112221211122222222222121111112212221112112122211111111111111111111", "positions_angstrom": [[7.848, 0.583, 10.142], [1.052, 5.794, 11.227], [9.206, 6.389, 10.166], [3.056, 2.138, 5.252], [9.836, 2.84, 7.544], [6.588, 8.017, 8.501], [0.512, 6.456, 12.662], [6.633, 6.939, 7.297], [2.78, 8.239, 9.3], [5.746, 5.693, 6.809], [6.458, 3.581, 11.035], [9.728, 3.36, 5.99], [9.657, 9.432, 10.297], [5.805, 3.634, 16.074], [7.892, 8.933, 8.347], [10.094, 3.88, 10.332], [4.562, 0.267, 6.419], [6.863, 2.815, 7.485], [7.68, 6.183, 10.598], [8.03, 10.464, 12.815], [7.135, 2.361, 11.847], [6.65, 7.213, 9.885], [1.737, 2.535, 6.085], [1.404, 1.349, 7.162], [3.181, 6.99, 6.665], [0.024, 5.42, 10.026], [0.522, 5.616, 8.494], [4.098, 9.515, 7.286], [0.516, 8.86, 10.913], [3.943, 0.658, 11.25], [2.936, 9.624, 8.437], [5.341, 8.984, 8.175], [10.031, 4.957, 6.115], [1.66, 2.797, 11.69], [1.696, 6.51, 6.264], [0.298, 2.55, 10.936], [3.576, 8.496, 10.69], [5.545, 7.02, 20.031], [3.284, 7.019, 8.299], [5.412, 4.876, 8.171], [7.457, 10.068, 14.348], [0.532, 1.6, 9.648], [7.379, 4.612, 10.241], [1.871, 3.975, 6.854], [5.522, 4.39, 12.126], [6.883, 3.196, 5.89], [5.966, 5.877, 12.906], [5.375, 5.042, 15.477], [3.531, 8.483, 6.163], [5.418, 6.225, 16.603], [0.426, 2.668, 5.13], [3.178, 9.812, 11.632], [5.512, 3.273, 8.285], [0.095, 1.511, 8.117], [3.812, 2.123, 13.912], [0.119, 7.979, 12.195], [4.789, 6.892, 13.006], [1.608, 6.57, 13.842], [6.562, 4.777, 5.76], [9.672, 1.757, 11.933], [1.547, 10.02, 11.366], [8.702, 10.053, 9.176], [9.449, 0.382, 8.019], [4.343, 6.039, 6.085], [8.344, 2.953, 5.282], [8.156, 1.091, 11.655], [5.427, 2.942, 9.908], [9.826, 5.598, 13.301], [0.892, 5.282, 6.955], [4.426, 1.811, 6.043], [4.299, 2.592, 7.466], [5.72, 2.302, 5.195], [7.37, 1.726, 23.44], [0.512, 2.657, 19.804], [2.118, 0.582, 23.86], [0.17, 8.242, 19.717], [3.87, 1.732, 23.44], [5.752, 9.483, 20.163], [7.335, 2.447, 16.431], [2.115, 5.836, 23.868], [0.367, 2.986, 21.861], [9.118, 8.275, 23.809], [1.833, 4.879, 16.361], [2.893, 1.648, 16.417], [3.89, 2.775, 19.726], [5.622, 0.582, 23.863], [7.761, 3.685, 18.087], [3.031, 9.24, 15.768], [2.068, 9.039, 20.178], [7.707, 2.525, 19.728], [7.965, 0.942, 15.11], [0.365, 5.511, 22.053], [3.865, 6.986, 23.438], [2.788, 3.271, 15.348], [9.118, 9.643, 22.331], [5.333, 5.568, 18.688], [7.394, 7.978, 19.769], [0.157, 0.584, 16.043], [9.195, 5.361, 18.571], [8.996, 9.328, 20.222], [9.115, 5.834, 23.87], [0.367, 1.728, 23.441], [5.619, 9.647, 22.335], [9.405, 1.557, 19.855], [5.617, 5.838, 23.867], [7.262, 8.926, 17.852], [5.648, 0.966, 16.481], [2.159, 4.148, 20.203], [7.37, 0.26, 22.042], [5.617, 3.024, 23.815], [9.118, 3.02, 23.823], [2.117, 9.649, 22.331], [2.114, 8.277, 23.803], [0.367, 8.237, 21.85], [7.368, 6.983, 23.44], [0.367, 0.264, 22.045], [9.117, 4.393, 22.348], [7.377, 2.983, 21.862], [5.614, 8.278, 23.809], [5.633, 1.694, 19.427], [3.868, 8.238, 21.851], [8.943, 3.274, 15.46], [2.03, 5.163, 18.295], [0.623, 6.504, 18.704], [2.207, 1.648, 19.33], [5.864, 0.057, 18.215], [3.479, 6.642, 18.681], [7.372, 8.232, 21.853], [3.866, 5.51, 22.054], [5.557, 4.198, 20.184], [3.871, 0.264, 22.047], [5.618, 4.398, 22.345], [2.119, 3.023, 23.815], [3.963, 4.915, 14.764], [9.06, 4.105, 20.26], [9.078, 6.854, 19.957], [0.366, 6.985, 23.437], [5.92, 9.696, 14.34], [3.935, 8.357, 19.723], [9.116, 0.577, 23.861], [0.213, 9.291, 18.027], [7.369, 5.51, 22.054], [2.115, 4.396, 22.344], [3.869, 2.986, 21.858], [3.663, 2.541, 11.908], [7.438, 7.199, 16.296], [7.77, 1.084, 17.963], [3.312, 7.649, 14.292], [6.55, 5.577, 14.437], [9.168, 6.059, 16.603], [3.878, 4.059, 18.18], [4.214, 0.29, 14.928], [7.267, 6.31, 18.372], [8.288, 8.935, 15.222], [2.011, 10.402, 17.225], [4.011, 9.727, 18.255], [9.098, 10.117, 17.028], [0.268, 3.92, 18.28], [3.35, 9.456, 13.187], [10.398, 4.945, 15.195], [1.218, 8.044, 9.68], [10.003, 1.744, 14.468], [1.04, 3.167, 14.481], [7.314, 6.349, 12.15]]}, "structure_after_r2SCAN": {"cell_angstrom": [10.5, 10.5, 29.0], "elements": "O O O O O Si Si O Si Si Si Si O O O O O O Si O O O Si O Si Si O Si Si O O O O O O Si O O O O Si O O O O Si Si Si O O O Si Si Si O O O O O O O Si O O O Si O O Si Si O O Hf Hf O Hf Hf O Hf O O O O O Hf O O O O Hf O O Hf Hf Hf Hf Hf O Hf O O Hf Hf O O O O O O O O Hf O O Hf O Hf O O O O O Hf O O Hf O O O O O Hf O O O O Hf O Hf O O O Hf O Tm Tm O Tm O O O In O O Tm O In O O Tm O Tm O O", "tags": "11100010101011010011110001001100010111001110101101010011110111000111000021212112221112111112212111112221211122222222222121111112212221112112122211111111111111111111", "positions_angstrom": [[7.835, 0.58, 10.112], [1.055, 5.781, 11.199], [9.201, 6.377, 10.148], [3.056, 2.138, 5.252], [9.836, 2.84, 7.544], [6.588, 8.017, 8.501], [0.474, 6.401, 12.632], [6.633, 6.939, 7.297], [2.766, 8.236, 9.292], [5.746, 5.693, 6.809], [6.486, 3.553, 11.025], [9.728, 3.36, 5.99], [9.654, 9.437, 10.302], [5.819, 3.491, 15.911], [7.892, 8.933, 8.347], [10.091, 3.861, 10.331], [4.562, 0.267, 6.419], [6.863, 2.815, 7.485], [7.677, 6.168, 10.583], [8.032, 10.396, 12.756], [7.142, 2.327, 11.842], [6.648, 7.197, 9.873], [1.737, 2.535, 6.085], [1.404, 1.349, 7.162], [3.181, 6.99, 6.665], [0.013, 5.4, 10.016], [0.522, 5.616, 8.494], [4.098, 9.515, 7.286], [0.502, 8.83, 10.911], [3.937, 0.603, 11.246], [2.936, 9.624, 8.437], [5.341, 8.984, 8.175], [10.031, 4.957, 6.115], [1.662, 2.779, 11.689], [1.696, 6.51, 6.264], [0.301, 2.532, 10.933], [3.566, 8.462, 10.678], [5.566, 6.824, 19.973], [3.284, 7.019, 8.299], [5.412, 4.876, 8.171], [7.46, 9.948, 14.282], [0.551, 1.595, 9.639], [7.39, 4.592, 10.226], [1.871, 3.975, 6.854], [5.546, 4.357, 12.108], [6.883, 3.196, 5.89], [5.956, 5.851, 12.862], [5.359, 4.922, 15.394], [3.531, 8.483, 6.163], [5.407, 6.054, 16.565], [0.426, 2.668, 5.13], [3.17, 9.76, 11.638], [5.512, 3.273, 8.285], [0.095, 1.511, 8.117], [3.816, 2.029, 13.866], [0.092, 7.934, 12.184], [4.752, 6.833, 12.941], [1.548, 6.468, 13.837], [6.562, 4.777, 5.76], [9.673, 1.714, 11.898], [1.538, 9.977, 11.385], [8.704, 10.048, 9.171], [9.449, 0.382, 8.019], [4.343, 6.039, 6.085], [8.344, 2.953, 5.282], [8.158, 1.053, 11.631], [5.443, 2.92, 9.9], [9.79, 5.506, 13.223], [0.892, 5.282, 6.955], [4.426, 1.811, 6.043], [4.299, 2.592, 7.466], [5.72, 2.302, 5.195], [7.384, 1.504, 23.368], [0.514, 2.472, 19.722], [2.132, 0.361, 23.787], [0.187, 8.043, 19.647], [3.884, 1.511, 23.367], [5.776, 9.285, 20.09], [7.338, 2.315, 16.357], [2.129, 5.614, 23.795], [0.381, 2.764, 21.788], [9.132, 8.054, 23.736], [1.857, 4.769, 16.304], [2.878, 1.502, 16.357], [3.9, 2.582, 19.648], [5.636, 0.36, 23.79], [7.714, 3.534, 18.028], [3.024, 9.127, 15.756], [2.084, 8.845, 20.098], [7.71, 2.337, 19.656], [7.974, 0.805, 15.062], [0.379, 5.289, 21.98], [3.879, 6.764, 23.365], [2.805, 3.142, 15.319], [9.132, 9.422, 22.258], [5.356, 5.378, 18.634], [7.407, 7.792, 19.696], [0.152, 0.457, 16.067], [9.203, 5.182, 18.498], [9.008, 9.128, 20.147], [9.129, 5.612, 23.798], [0.381, 1.507, 23.368], [5.633, 9.425, 22.262], [9.417, 1.371, 19.767], [5.631, 5.616, 23.794], [7.275, 8.762, 17.773], [5.642, 0.822, 16.438], [2.172, 3.938, 20.13], [7.384, 0.039, 21.97], [5.631, 2.802, 23.742], [9.132, 2.799, 23.75], [2.131, 9.428, 22.258], [2.128, 8.055, 23.731], [0.381, 8.015, 21.778], [7.382, 6.761, 23.367], [0.381, 0.042, 21.972], [9.131, 4.171, 22.275], [7.391, 2.762, 21.789], [5.628, 8.057, 23.737], [5.634, 1.499, 19.382], [3.882, 8.016, 21.779], [8.955, 3.134, 15.417], [2.045, 4.984, 18.237], [0.64, 6.309, 18.658], [2.213, 1.449, 19.235], [5.871, -0.118, 18.151], [3.492, 6.442, 18.647], [7.386, 8.011, 21.78], [3.88, 5.288, 21.982], [5.558, 3.999, 20.12], [3.885, 0.042, 21.974], [5.632, 4.176, 22.272], [2.133, 2.802, 23.742], [3.948, 4.818, 14.676], [9.077, 3.904, 20.18], [9.089, 6.66, 19.888], [0.38, 6.763, 23.364], [5.92, 9.596, 14.255], [3.953, 8.16, 19.654], [9.13, 0.356, 23.788], [0.215, 9.075, 17.952], [7.383, 5.288, 21.981], [2.129, 4.175, 22.271], [3.883, 2.764, 21.785], [3.692, 2.51, 11.867], [7.446, 7.033, 16.217], [7.764, 0.939, 17.905], [3.286, 7.539, 14.298], [6.532, 5.547, 14.394], [9.187, 5.912, 16.548], [3.896, 3.862, 18.097], [4.214, 0.178, 14.892], [7.277, 6.143, 18.299], [8.283, 8.798, 15.14], [2.021, 10.272, 17.255], [4.033, 9.538, 18.199], [9.092, 9.958, 17.002], [0.281, 3.735, 18.195], [3.333, 9.372, 13.183], [10.426, 4.83, 15.117], [1.204, 8.04, 9.664], [10.032, 1.584, 14.446], [1.054, 3.03, 14.466], [7.306, 6.347, 12.131]]}, "notes_on_the_results": {"known_limit": "Where our DFT code holds a lanthanide's 4f shell in the core, it uses pslibrary's PAW files with an added f projector. That projector was set by agreement with VASP, so a repeat in VASP isn't wholly independent. "}, "run_times": ["melt and quench of 2 cells with the learned potential PET-MAD, 64 runs (164 atoms): 2,062 to 6,628 s each on 4 vCPUs (AMD EPYC, Intel Xeon).", "r²SCAN relaxation in our DFT code, 128 runs (164 atoms): 166 to 1,168 s each on 16 vCPUs (AMD EPYC, Intel Xeon).", "HSE06 single point in our DFT code, 4 runs (164 atoms): 522 to 1,091 s each on 16 vCPUs (AMD EPYC, Intel Xeon)."]}